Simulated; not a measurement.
{"formula": "RhGeSbO6", "space_group": "P-31c", "property": "dielectric response", "method": {"name": "r²SCAN perturbation theory, at 0 K", "program": "dft", "known_error": "In our tests against measurements, in r²SCAN, electronic permittivities over 5, in transition metals' compounds, were typically 16% too high (12 crystals), and static ones under 20 in those compounds were 13% off (10, mostly measured at room temperature)."}, "notes": ["In our tests on crystals that have gaps under 1.5 eV and no Pb or Bi, the electronic permittivity was up to 40% off.", "The indices and the reflectance, at normal incidence, hold well below the gap and above the vibrations, and the polarisability is by Clausius and Mossotti's relation. A single permittivity is a mean over directions, and the single index and the reflectance follow from the mean electronic permittivity. The principal indices are listed lowest first, and the birefringence is their spread.", "Tensors have x along a and y in the plane of a and b, and a Born tensor is that of the atom at its site's listed position, with a row for each direction of the field.", "The listed frequencies are harmonic, at Γ and transverse, with each degenerate set given once. Stability away from Γ wasn't calculated.", "The values leave out spin–orbit coupling.", "The remaining notes are on the crystal's structure and ground state.", "In our tests on compounds of Rh, Ir, Pd, Pt or Au with oxygen or a halogen, the gap in r²SCAN was typically 30 to 50% narrower than HSE06's, which may itself be too wide."], "caution": "Some of these results are doubtful; see the notes after them.", "values": {"static_permittivity": 11.2, "electronic_permittivity": 5.93, "ionic_permittivity": 5.25, "refractive_index": 2.44, "principal_refractive_indices": [2.408, 2.448, 2.448], "birefringence": 0.04, "reflectance_below_the_gap": 0.175, "electronic_polarisability_Å3_per_formula_unit": 13.9, "static_permittivity_tensor": [[11.5, 0, 0], [0, 11.5, 0], [0, 0, 10.6]], "electronic_permittivity_tensor": [[5.99, 0, 0], [0, 5.99, 0], [0, 0, 5.8]], "born_charges_e": [{"site": "Rh", "mean": 2.89, "tensor": [[3.04, -0.18, 0], [0.18, 3.04, 0], [0, 0, 2.59]]}, {"site": "Ge", "mean": 4.32, "tensor": [[4.52, 0, 0], [0, 4.52, 0], [0, 0, 3.9]]}, {"site": "Sb", "mean": 5.02, "tensor": [[5.22, 0, 0], [0, 5.22, 0], [0, 0, 4.63]]}, {"site": "O", "mean": -2.04, "tensor": [[-1.97, 0.23, 0.47], [0.25, -2.29, -0.9], [0.54, -0.93, -1.85]]}], "infrared_active_frequencies_cm-1": [157, 196, 242, 258, 283, 335, 355, 375, 508, 518, 569, 606, 631, 705], "permittivity_that_each_adds": [0.0, 0.0, 0.17, 0.21, 0.01, 0.04, 0.02, 0.99, 1.34, 1.18, 1.2, 0.0, 0.05, 0.04], "other_optical_frequencies_cm-1": [127, 140, 191, 235, 310, 370, 384, 386, 409, 454, 533, 570, 570, 629, 638, 673, 686, 695, 700, 724], "highest_polar_longitudinal_frequency_cm-1": 730}, "structure": {"cell": {"a": 5.024, "c": 8.596}, "sites": [["Rh", "2b", 0, 0, 0], ["Ge", "2c", "1/3", "2/3", 0.25], ["Sb", "2d", "2/3", "1/3", 0.25], ["O", "12i", 0.0133, 0.3553, 0.1297]], "relaxed_in": "r²SCAN", "starting_structure": "a calculated one from the Alexandria database"}, "ground_state": {"method": "r²SCAN", "program": "dft", "energy_above_hull_meV_per_atom": 93, "magnetic_order": "none"}, "notes_on_the_results": {"notes": ["The k-mesh may be coarse for the vibrations. It wasn't refined further, since a small error in their forces would change the static permittivity by under 4%.", "The least direct gap is only 1.40 eV in r²SCAN, whose gaps are usually too narrow, so the electronic permittivity and the figures that grow with it may be too large. In our tests r²SCAN's ε∞ was 7% above measurement in GaAs, but 29% in Cu₂O, whose band edge has d states.", "Of the 5.25 that the ions add to the mean permittivity, 1.34 comes from the vibration at 508 cm⁻¹ (kinetic energy 84% O), 1.20 from that at 569 cm⁻¹ (88% O) and 1.18 from that at 518 cm⁻¹ (93% O). The lowest vibration that adds 0.1 or more is at 242 cm⁻¹ (50% Rh and 47% O), and adds 0.17. The polar vibrations' mean frequency, weighted by what each adds and taken over inverse squares, is 439 cm⁻¹.", "The lowest optical vibration's kinetic energy is 67% Sb and 27% Ge, and the highest one's 96% O.", "The structure's symmetry forbids piezoelectricity."]}, "run_times": {"this_property": ["r²SCAN DFPT Γ-point phonons, permittivity and Born charges with their ground state (18 atoms, 144 k-points, further k-points of its own for the field's response): 80 s on 16 vCPUs (Intel Xeon)."]}}